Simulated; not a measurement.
{"formula": "K2CaCr2O8·2H2O", "space_group": "P-1", "property": "relaxed structure and formation energy", "method": {"name": "r²SCAN", "program": "dft", "known_error": "On oxides and halides in our tests, it missed measured formation enthalpies by 0.07 eV per atom and volumes by 1% on average. Its competing phases and elements may have used any of our builds. Put on one zero, their energies agreed within 0.13 meV per atom in nine of ten, but about one magnetic run in fifty ended in another state."}, "notes": ["The hull is built from a list of measured and predicted phases of these elements, in the same method. Most of those were relaxed by a learned potential and then loosely by DFT, which in a few left the potential's cell as it was.", "In our tests the cohesive energies of 22 transition metals missed by 0.4 eV per atom on average, and a compound carries its elements' errors in proportion.", "The formation energy leaves out zero-point energy, which matters with so much hydrogen.", "A label such as O1 counts that element's sites, in the structure's order.", "Our list of phases has no other structure of this formula, so none was compared.", "In a chromate or an alkali metal's vanadate, the gap in r²SCAN can be too wide, as four were by 15 to 23% in our tests."], "structure": {"cell": {"a": 5.95, "b": 6.484, "c": 7.652, "alpha": 109.68, "beta": 95.81, "gamma": 109.93}, "sites": [["K", "2i", 0.358, 0.707, 0.2406], ["Ca", "1a", 0, 0, 0], ["Cr", "2i", 0.3239, 0.6492, 0.7561], ["O", "2i", 0.0666, 0.9669, 0.2918], ["O", "2i", 0.1115, 0.6752, 0.8758], ["O", "2i", 0.2427, 0.3657, 0.6166], ["O", "2i", 0.358, 0.8091, 0.6312], ["O", "2i", 0.4134, 0.2646, 0.0888], ["H", "2i", 0.0537, 0.1516, 0.6739], ["H", "2i", 0.1336, 0.1193, 0.4043]], "relaxed_in": "r²SCAN", "before_relaxation": {"source": "a calculated one from the Open Quantum Materials Database", "space_group": "P-1", "cell": {"a": 5.805, "b": 6.4, "c": 7.49, "alpha": 108.95, "beta": 95.94, "gamma": 109.46}, "sites": [["K", "2i", 0.3522, 0.7102, 0.2455], ["Ca", "1a", 0, 0, 0], ["Cr", "2i", 0.3226, 0.6465, 0.7576], ["O", "2i", 0.0586, 0.9731, 0.2951], ["O", "2i", 0.1001, 0.6668, 0.8791], ["O", "2i", 0.243, 0.3617, 0.6093], ["O", "2i", 0.3593, 0.8182, 0.6338], ["O", "2i", 0.4111, 0.2721, 0.0807], ["H", "2i", 0.0687, 0.1481, 0.6712], ["H", "2i", 0.1228, 0.1302, 0.4085]]}}, "values": {"formation_energy_eV_per_atom": -1.922, "energy_above_hull_meV_per_atom": 0, "cohesive_energy_eV_per_atom": 4.48, "band_gap_eV": 3.32, "gap_is_direct": false, "least_direct_gap_eV": 3.34, "density_g_per_cm3": 2.53, "volume_Å3_per_atom": 13.34, "magnetic_order": "none", "dimensions_of_bonding": 3, "is_polar": false, "nearest_neighbours_Å": {"O–H": 0.98, "Cr–O": 1.61, "Ca–O": 2.32, "K–O": 2.76}, "neighbours": {"K": "8 O at 2.76 to 3.01 Å", "Ca": "6 O (2 at 2.32, 2 at 2.34 and 2 at 2.35 Å) [CaO₆ octahedron, angles 87 to 93°]", "Cr": "4 O (1 at 1.61, 1 at 1.65 and 2 at 1.66 Å) [CrO₄ tetrahedron]", "O1": "2 H at 0.98 and 0.99 Å (107° apart), 1 Ca at 2.32 Å and 1 K at 2.77 Å", "O2 and O5": "1 Cr at 1.66 Å, 1 Ca at 2.34 to 2.35 Å and 2 K at 2.83 to 3.01 Å", "O3": "1 Cr at 1.65 Å and 1 K at 2.77 Å", "O4": "1 Cr at 1.61 Å and 2 K at 2.76 and 2.84 Å", "H1 and H2": "1 O at 0.98 to 0.99 Å, facing 1 O at 1.68 to 1.72 Å (O–H···O 173 to 175°)"}, "shortest_distances_of_other_pairs_Å": {"K–Cr": 3.45, "Ca–Cr": 3.64, "K–Ca": 3.98}, "lowest_mixture_of_other_formulas": [{"formula": "K2CrO4", "space_group": "Pnma", "share_of_atoms": 0.368, "formation_energy_eV_per_atom": -2.149, "structure_is_from": "the Materials Project"}, {"formula": "H2O", "space_group": "Cmc2_1", "share_of_atoms": 0.316, "formation_energy_eV_per_atom": -1.045, "structure_is_from": "the Materials Project"}, {"formula": "CaCrO4", "space_group": "I4_1/amd", "share_of_atoms": 0.316, "formation_energy_eV_per_atom": -2.529, "structure_is_from": "the Materials Project"}], "energy_above_that_mixture_meV_per_atom": -2}, "notes_on_the_results": {"notes": ["DFT reaches this structure both by itself and after a learned potential has taken the relaxation's first steps. No distortion of lower symmetry was looked for, except any that an order of spins or orbitals brings, so the crystal may be unstable against one.", "Through its 6 O, Ca shares corners with 4 Cr. Through its 4 O, Cr shares corners with 2 Ca. That count leaves out K.", "The formation energy is relative to bcc K, fcc Ca, antiferromagnetic bcc Cr, O₂ molecules and H₂ molecules.", "No moments survive from a start with parallel spins.", "The band gap is indirect, from the zone-boundary point k = (0.5, −0.5, 0) to Γ. The least direct gap lies at Γ. Here k is in the reciprocal axes of the conventional cell."]}, "run_times": {"relaxation_and_ground_state": ["The learned potential PET-OMat, first guess at the structure, which DFT may not use (19 atoms): 10 s on 4 vCPUs (Intel Xeon).", "r²SCAN single point, 3 runs (19 atoms): from 7 s to 10 s (both of those: 48 k-points, spin-polarised) on 16 vCPUs, summing to 26 s.", "r²SCAN relaxation, 2 runs (19 atoms): 7 s (36 k-points, 6 steps) and 9 s (48 k-points, 7 steps) on 16 vCPUs (AMD EPYC).", "r²SCAN single point with band energies, 3 runs (19 atoms, 48 k-points): from 8 s (bands at 44 k-points) to 11 s (bands at 155 k-points) on 16 vCPUs, summing to 27 s.", "Together these used 19 vCPU-minutes."]}}